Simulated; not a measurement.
{"step": "CH3CH2CH3* → CH3CHCH3* + H*", "face": "Al₃Ti(110)", "about": "Part of a network of reactions for the thermal atomic layer deposition of Al3Ti on itself. The slab was cut from the crystal at rev-vdW-DF2's lattice (a = 3.833, c = 8.610 Å), and is 8.1 Å thick, with its lowest 57% of atoms held and Al outermost. In rev-vdW-DF2 it had the lowest surface energy of 23 endings of 9 low-index faces that aren't polar, each in its smallest cell, at chemical potentials midway between those of the film's equilibria with its two neighbouring solids. In rev-vdW-DF2's tests of this slab with Cl, CO and an adatom, a finer k-mesh than the energies' moved an energy of adsorption by up to 0.03 eV (1.9%), a wider cell (where the site was the same) by 0.007 eV (0.5%), and more held layers by 0.07 eV (4.5%), where the percentages are of those energies' mean size.", "method": "Plane-wave PAW DFT in our DFT code. rev-vdW-DF2 made the structures and vibrations, from starts that learned potentials proposed, and r²SCAN+rVV10, optB88-vdW and RPBE are single points on those structures. optB88-vdW is close kin to rev-vdW-DF2, so their agreement shows little, and RPBE has no dispersion, so it binds large fragments too weakly. A star marks what is adsorbed. Each fragment is alone in its cell on a clean face, where a film that grows is crowded and rough. Energies are electronic, with no zero-point energy unless they say so. The slab is Al66Ti18, with its lowest 48 atoms held, in a cell of 1.40 nm² by 25 Å, with a dipole correction. Its k-mesh is 2×2 shifted for structures and 3×3 shifted for energies, which are extrapolated from a Gaussian smearing of 0.2 eV. Each energy had a search for lower electronic states. rev-vdW-DF2's also tested for a magnet, and the other methods have spin only where it found one. Wavenumbers are with the slab held still, so by the reduced mass the stretch of a bond to one of its atoms is too low, by up to about half where that atom is much the lighter. Reactants and products are each at their lowest found, and apart, from runs that aren't among those timed here. Free molecules and solids were relaxed in rev-vdW-DF2 too, in cells and meshes of their own, and each method has one cutoff for them and the slab. Atoms count as bonded within 1.22 times the sum of their covalent radii plus 0.1 Å, and hollows of different stacking aren't told apart.", "search": "The learned potential PET-MAD began 18 scans and 40 guesses with the bonds half made, and refined the lowest, which it also tried at 24 other places. Another learned potential climbed from 32 copies of the lowest tops. DFT tried 4 of the lowest paths, and a lower one may exist. Moves between sites and conformers are taken to be faster than the step. One calculator jumped between all these structures, which is the likely cause of any warning on its trajectory's energy.", "known_errors": ["Against 15 barriers of small molecules on Ru, Rh, Ir and NiAl, derived from measurements (three are those of functionals that match molecular beams, one of them RPBE), the mean absolute error was 0.41 eV (46% of the mean size) in rev-vdW-DF2, 0.50 (55%) in r²SCAN+rVV10, 0.35 (39%) in optB88-vdW and 0.16 (18%) in RPBE. On average rev-vdW-DF2 put the 7 from the gas 0.56 eV (77%) too low, the 5 splittings on the surface 0.29 eV (31%) too low and the 3 recombinations 0.28 eV (22%) too high. In rev-vdW-DF2, 29 differences between them of over 0.2 eV (0.87 on average) were 58% off, and 86% had the right sign. So rev-vdW-DF2 missed our pass mark (0.2 eV and 25%, with differences under 50% off and 85% right in sign). RPBE met it. Trends between faces are barely tested. No measured case had a halogen, a precursor or a large ligand, or was on Mo or a silicide.", "A random 162 steps were searched again on PET-MAD alone, about three times as hard and from another seed. In rev-vdW-DF2 its top was over 0.1 eV lower (about 14% of a typical barrier) in 24, and that much higher in 11. Only 10 of the lower ones were converged saddles that lead to the products, and those were at most 0.5 eV lower.", "As a test of the program alone, VASP made r²SCAN+rVV10 single points on the same structures for 1099 steps of smaller fragments without spin. Its barriers differed from our DFT code's by a mean 0.004 eV (0.6% of their mean size), and by at most 0.03."], "outcome": "The top is a saddle that was converged on DFT's forces, with a negative curvature along its mode. DFT relaxations from its two sides gave the structures before and after it. Those could stop at 0.05 eV/Å, so either may be a shelf and no true minimum.", "top_above_the_reactants_eV": {"rev-vdW-DF2": 1.55, "r²SCAN+rVV10": 1.58, "optB88-vdW": 1.59, "RPBE": 1.84, "range": "0.29 eV, 18% of their mean size (0.04 eV without RPBE)"}, "top_above_the_free_molecule_eV": {"rev-vdW-DF2": 1.28, "r²SCAN+rVV10": 1.32, "optB88-vdW": 1.26, "RPBE": 1.95, "range": "0.69 eV, 48% of their mean size (0.06 eV without RPBE)", "signs": "agree"}, "reaction_energy_eV": {"rev-vdW-DF2": 0.55, "r²SCAN+rVV10": 0.6, "optB88-vdW": 0.54, "RPBE": 0.88, "range": "0.34 eV, 53% of their mean size (0.06 eV without RPBE)", "signs": "agree"}, "rates": {"about": "By transition-state theory, at kT/h over the highest in free energy of the top and the two sides, with no tunnelling, diffusion or count of equivalent paths. Where two fragments meet, a constant is per site, and is to be multiplied by both coverages. The adsorbate's atoms vibrate harmonically on a rigid slab, with imaginary modes and those under 50 cm⁻¹ raised to that, which understates the entropy of what is loosely bound.", "°C": [200, 300, 400], "forward": {"rev-vdW-DF2_zero_point_change_to_the_top_eV": -0.19, "rev-vdW-DF2_prefactor_over_the_top_at_300_°C_per_s": "4.9e+11", "log10_rate_constant_per_s": {"rev-vdW-DF2": [-2.9, -0.3, 1.5], "r²SCAN+rVV10": [-3.2, -0.6, 1.3], "optB88-vdW": [-3.4, -0.7, 1.2], "RPBE": [-5.9, -2.8, -0.6], "range": [3.0, 2.5, 2.1], "range_without_RPBE": [0.5, 0.4, 0.3]}}, "backward": {"rev-vdW-DF2_zero_point_change_to_the_top_eV": -0.04, "rev-vdW-DF2_prefactor_over_the_top_at_300_°C_per_s": "1.7e+13", "log10_rate_constant_per_s": {"rev-vdW-DF2": [2.9, 4.7, 6.1], "r²SCAN+rVV10": [3.1, 4.9, 6.2], "optB88-vdW": [2.4, 4.3, 5.7], "RPBE": [3.3, 5.1, 6.4], "range": [0.9, 0.8, 0.7], "range_without_RPBE": [0.7, 0.6, 0.5]}}, "from_the_gas": {"about": "Of an ideal gas that is trapped at every collision, and then either leaves or takes this step, on 15 sites a nm².", "collisions_per_site_and_s_at_10_Pa": [12000.0, 11000.0, 10000.0], "log10_chance_per_collision": {"rev-vdW-DF2": [-15.3, -13.0, -11.4], "r²SCAN+rVV10": [-15.7, -13.4, -11.7], "optB88-vdW": [-15.1, -12.9, -11.3], "RPBE": [-22.4, -18.9, -16.4], "range": [7.3, 6.0, 5.1], "range_without_RPBE": [0.6, 0.5, 0.4]}}}, "in_rev-vdW-DF2": {"apart": {"CH3CH2CH3*": "no bond to the slab", "CH3CHCH3*": "C to 1 Al", "H*": "H to 2 Al and 1 Ti"}, "along_the_path": {"before": {"eV_against_the_top_on_the_structures_mesh": -1.52, "parting_C5–H6_Å": 1.1, "bonded": "no bond to the slab"}, "top": {"eV_against_the_top_on_the_structures_mesh": 0.0, "parting_C5–H6_Å": 1.65, "bonded": "C to 1 Al; H to 2 Al"}, "after": {"eV_against_the_top_on_the_structures_mesh": -1.17, "parting_C5–H6_Å": 2.71, "bonded": "C to 1 Al; H to 2 Al and 1 Ti"}}, "at_the_top": {"bonds_to_the_slab_Å": {"C5–Al(s)": [2.28], "H6–Al(s)": [1.71, 2.0]}, "own_bonds_Å": {"C1–C5": 1.52, "C5–C8": 1.52}, "bader_charge_e": -0.92, "bader_charges_e": {"C1": 0.02, "C5": -0.33, "C8": 0.02}, "work_function_eV": {"clean": 4.3, "with_it": 4.07}, "largest_move_of_a_slab_atom_Å": 0.19, "wavenumbers_cm-1": "1165i 35 59 75 158 184 200 215 354 387 703 843 878 897 943 1081 1096 1157 1273 1347 1365 1416 1428 1433 1439 1513 2890 2903 2908 2948 2959 2979 2985", "structure_Å": "C1 0.00 0.00 2.96; H2 -0.03 -1.01 2.53; H3 -0.14 -0.09 4.05; H4 1.02 0.40 2.81; C5 -1.05 0.91 2.36; H6 -0.13 1.34 1.07; H7 -2.05 0.44 2.44; C8 -1.09 2.31 2.95; H9 -1.26 2.28 4.04; H10 -1.89 2.92 2.50; H11 -0.13 2.84 2.78; Al(s) -1.42 0.74 0.12; Al(s) 1.45 0.83 -0.05"}}, "notes": ["In RPBE the reactant lies above the free molecule at this structure, so that method's rates here mean little.", "No barrier was sought between the gas and its adsorbed state."], "run_times": ["a search for a fragment's poses with the learned potential PET-MAD (95 atoms): 636 s on 16 vCPUs (AMD EPYC).", "a search for a step's saddles with the learned potential PET-MAD (95 atoms): 1,798 s on 16 vCPUs (Intel Xeon).", "rev-vdW-DF2 search for a saddle and its ends in our DFT code, with the learned potential PET-MAD choosing the steps, 2 runs (95 atoms): 376 to 645 s each on 16 vCPUs (AMD EPYC).", "rev-vdW-DF2 relaxation of a slab in our DFT code (84 atoms): 22 s on 16 vCPUs (AMD EPYC).", "rev-vdW-DF2 single point on a slab in our DFT code, with a search for lower electronic states, 3 runs (84 to 95 atoms): 16 to 228 s each on 16 vCPUs (AMD EPYC).", "r²SCAN+rVV10 single point on a slab in our DFT code, with a search for lower electronic states, 2 runs (84 to 95 atoms): 87 to 175 s each on 16 vCPUs (AMD EPYC).", "optB88-vdW single point on a slab in our DFT code, with a search for lower electronic states, 2 runs (84 to 95 atoms): 23 to 43 s each on 16 vCPUs (AMD EPYC).", "RPBE single point on a slab in our DFT code, with a search for lower electronic states, 2 runs (84 to 95 atoms): 21 to 82 s each on 16 vCPUs (AMD EPYC, Intel Xeon).", "searches for saddles and their ends with a learned potential, and not DFT (95 atoms): 8 s on one shared H100.", "rev-vdW-DF2 force constants of an adsorbate by finite differences in our DFT code, 2 runs (95 atoms): 356 to 1,126 s each on 16 vCPUs (AMD EPYC, Intel Xeon)."]}